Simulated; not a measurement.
{"formula": "BiAsO3", "space_group": "P2_1/c", "property": "relaxed structure and formation energy", "method": {"name": "r²SCAN+rVV10", "program": "dft", "known_error": "On layered crystals in our tests, it missed measured formation enthalpies by 0.08 eV per atom and volumes by 1.9% on average. Its competing phases and elements may have used any of our builds. Put on one zero, their energies agreed within 0.13 meV per atom in nine of ten, but about one magnetic run in fifty ended in another state."}, "notes": ["A learned potential took the relaxation's first steps, and DFT finished it. No distortion of lower symmetry was looked for, except any that an order of spins or orbitals brings, so the crystal may be unstable against one.", "The values with spin–orbit coupling rest on a further run, with no atom moved. All the others leave it out. In our tests on four compounds of Pb, formation energies lay 0.12 eV per atom below measured enthalpies on average without the coupling, and 0.03 below with it.", "The hull is built from a list of measured and predicted phases of these elements, in the same method. Most of those were relaxed by a learned potential and then loosely by DFT, which in a few left the potential's cell as it was.", "Without spin–orbit coupling, which lowers free atoms of Tl, Pb, Bi and Po, the cohesive energy is too high.", "A label such as O1 counts that element's sites, in the structure's order.", "The formation energy is relative to rhombohedral Bi, grey As and O₂ molecules.", "Our list of phases has no other structure of this formula, so none was compared.", "Without spin–orbit coupling, a wide gap in r²SCAN+rVV10 of an oxide of Bi is typically within about 10% of the measured edge of absorption.", "With spin–orbit coupling a gap in r²SCAN+rVV10 is usually too narrow, so it needn't be nearer the real one than the gap without."], "values": {"formation_energy_eV_per_atom": -1.398, "energy_above_hull_meV_per_atom": 0, "cohesive_energy_eV_per_atom": 4.23, "band_gap_eV": 2.96, "gap_is_direct": false, "least_direct_gap_eV": 3.41, "density_g_per_cm3": 7.38, "volume_Å3_per_atom": 14.93, "magnetic_order": "none", "formation_energy_with_spin_orbit_eV_per_atom": -1.307, "band_gap_with_spin_orbit_eV": 2.58, "least_direct_gap_with_spin_orbit_eV": 2.91, "dimensions_of_bonding": 2, "is_polar": false, "nearest_neighbours_Å": {"As–O": 1.78, "Bi–O": 2.18}, "neighbours": {"Bi": "6 O (3 at 2.18 to 2.22 and 3 at 2.64 to 2.82 Å) [1 more O at 3.12 Å]", "As": "3 O at 1.78 Å [AsO₃ trigonal pyramid]", "O1": "1 As at 1.78 Å and 2 Bi at 2.22 and 2.82 Å", "O2": "1 As at 1.78 Å and 2 Bi at 2.18 and 2.68 Å", "O3": "1 As at 1.78 Å and 2 Bi at 2.19 and 2.64 Å"}, "lowest_mixture_of_other_formulas": [{"formula": "BiAsO4", "space_group": "I4_1/a", "share_of_atoms": 0.9, "formation_energy_eV_per_atom": -1.501, "structure_is_from": "the Materials Project"}, {"formula": "BiAs", "space_group": "R3m", "share_of_atoms": 0.1, "formation_energy_eV_per_atom": -0.046, "structure_is_by_analogy": true}], "energy_above_that_mixture_meV_per_atom": -42}, "structure": {"cell": {"a": 4.479, "b": 12.333, "c": 6.717, "beta": 126.4}, "sites": [["Bi", "4e", 0.195, 0.1465, 0.1725], ["As", "4e", 0.2698, 0.0793, 0.727], ["O", "4e", 0.0474, 0.5736, 0.6963], ["O", "4e", 0.0908, 0.1907, 0.5185], ["O", "4e", 0.3999, 0.6504, 0.494]], "relaxed_in": "r²SCAN+rVV10", "before_relaxation": {"source": "a calculated one from the Alexandria database", "space_group": "P2_1/c", "cell": {"a": 4.552, "b": 12.615, "c": 6.824, "beta": 124.42}, "sites": [["Bi", "4e", 0.1603, 0.1464, 0.1534], ["As", "4e", 0.2667, 0.0793, 0.7214], ["O", "4e", 0.0512, 0.5697, 0.699], ["O", "4e", 0.0878, 0.1896, 0.5152], ["O", "4e", 0.4197, 0.6491, 0.5028]]}}, "notes_on_the_results": {"notes": ["Through its 6 O, Bi shares edges with 1 Bi and 1 As, and corners with 4 Bi (Bi–O–Bi 120 to 136°) and 4 As. Through its 3 O, As shares an edge with 1 Bi, and corners with 4 Bi.", "The strongest bonds, judged by their lengths, form layers, and the shortest contact between those is Bi–O at 2.82 Å. The longer bonds between the layers would make it count as three-dimensional if all were about 0.1 Å shorter, so calling it layered says little about how firmly the layers hold.", "No moments survive from a start with parallel spins.", "The band gap is indirect, from the zone-boundary point k = (0.5, 0, 0) to a point near k = (0.4, 0, −0.34). The least direct gap lies at a point near k = (0.4, 0.02, −0.33). Here k is in the reciprocal axes of the conventional cell."]}, "run_times": {"relaxation_and_ground_state": ["The learned potential PET-MAD, first guess at the structure, which DFT may not use (20 atoms): 12 s on 4 vCPUs (Intel Xeon).", "r²SCAN+rVV10 single point (20 atoms, 30 k-points, spin-polarised): 6 s on 16 vCPUs (AMD EPYC).", "r²SCAN+rVV10 single point (20 atoms, 20 k-points): 10 s on 4 vCPUs (AMD EPYC).", "r²SCAN+rVV10 relaxation, 2 runs (20 atoms): 13 s (120 k-points, 2 steps) and 21 s (30 k-points, 10 steps) on 16 vCPUs (AMD EPYC).", "r²SCAN+rVV10 single point with band energies, 3 runs (20 atoms, 30 k-points): from 7 s (bands at 17 k-points) to 15 s (bands at 94 k-points) on 16 vCPUs (AMD EPYC), summing to 30 s.", "r²SCAN+rVV10 single point with band energies (20 atoms, 30 k-points, bands at 10 k-points): 14 s on 4 vCPUs (AMD EPYC).", "r²SCAN+rVV10+SOC single point with band energies, 2 runs (20 atoms, 20 k-points): 17 s (bands at 15 k-points) and 17 s (with a search for the band edges over many further k-points) on 16 vCPUs (AMD EPYC).", "Together these used 30 vCPU-minutes."]}}